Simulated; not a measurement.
{"formula": "PdPtCl6", "space_group": "C2/m", "property": "refractive index and optical absorption", "method": {"name": "r²SCAN+rVV10 by independent particles, moved to HSE06's gap, without excitons, local fields, phonons or spin–orbit coupling", "program": "dft", "known_error": "In our tests on 54 crystals with direct gaps over 1.2 eV, it missed the refractive index measured below the gap by 3% on average, while Abbe numbers were about a quarter too high, and absorption near the edge was often only half the measured."}, "notes": ["The onsets share the error of HSE06's gap. We have no test on such crystals, and in our tests on nine compounds of Pd, Pt or Ir without moments, none an oxide, fluoride or chloride, HSE06 missed the measured gap by 0.3 eV on average, either way.", "Coordinates of k are in the reciprocal axes of the conventional cell."], "caution": "Some of these results are doubtful; see the notes after them.", "values": {"refractive_index_at_long_wavelengths": 2.58, "electronic_permittivity": 6.65, "refractive_index_at_589_nm": 3.11, "refractive_index_at_589_nm_by_polarisation": {"along c": 2.69, "along b": 3.01, "perpendicular to the bc plane": 3.57}, "birefringence_at_long_wavelengths": 0.404, "birefringence_at_589_nm": 0.878, "abbe_number": null, "onset_of_direct_absorption_at_1_per_μm_eV": 2.14, "onset_above_band_gap_eV": 0.42, "onset_of_direct_absorption_at_10_per_μm_eV": 2.54, "direct_absorption_at_589_nm_per_μm": 0.78, "efficiency_of_an_ideal_solar_cell_0.5_μm_thick_by_direct_absorption_percent": 15.6}, "structure": {"cell": {"a": 6.263, "b": 9.95, "c": 6.884, "beta": 123.27}, "sites": [["Pd", "2a", 0, 0, 0], ["Pt", "2c", 0, 0, 0.5], ["Cl", "4i", 0.4484, 0, 0.7251], ["Cl", "8j", 0.0018, 0.1588, 0.2494]], "relaxed_in": "r²SCAN+rVV10", "starting_structure": "a calculated one from the Alexandria database"}, "ground_state": {"method": "r²SCAN+rVV10", "program": "dft", "energy_above_hull_meV_per_atom": 30, "magnetic_order": "none"}, "notes_on_the_results": {"notes": ["Every transition is moved up by 1.14 eV, which makes the least direct gap 2.00 eV, as in HSE06. The band gap in HSE06 is 1.72 eV, and without phonons nothing is absorbed between the two.", "The transition across r²SCAN+rVV10's least direct gap, at a point near k = (0, 0.52, 0.5), is weak: its Kane energy 2|p|²/m is 0.01 eV, as a mean over polarisations. The first transition at that point whose mean Kane energy is 1 eV or more lies 0.97 eV higher.", "Some polarisation reaches 1 per μm at 2.09 eV, and at 2.24 eV all of them do, a spread of 0.15 eV. The first polarisation lies at 59° from a and the last at 14° from c, 78° apart.", "Up to 9 eV, the mean ε₂, smoothed by 0.1 eV, has peaks of 20 at 3.0 eV, 7.3 at 5.0 eV and 3.5 at 7.0 eV.", "Light of 589 nm lies above the direct gap, so the index there is the real part of a complex one, which we haven't tested and which can change fast with the wavelength. The mean index rises by 0.8307 from 656 to 486 nm, for an Abbe number of 2.5, which doesn't count, since the crystal absorbs at or near those wavelengths.", "Sunlight (AM1.5G) offers 21.8 mA/cm² above the band gap of 1.72 eV, of which a film 500 nm thick on a mirror, with no reflection at its front, absorbs 12.1 by direct transitions. With only the radiative loss of a perfect absorber with that gap, a film's efficiency would be 15.6%. That is as uncertain as the absorption near the edge.", "The shift exceeds the gap that it corrects, so the strength of the absorption near the edge is uncertain. Local fields would lower the index and the absorption most for light polarised perpendicular to its layers. In our tests on four layered semiconductors, that index less the one within the layers was 0.2 to 0.6 too high, so a large birefringence may be half the real one, and a small one many times too small or of the wrong sign. If p, d or f levels of Pt form a band edge, spin–orbit coupling mixes them, which can brighten a weak or forbidden transition, though not one that parity forbids, and can shrink the spread between polarisations.", "Spin–orbit coupling, which is left out, widens the least direct gap by 0.06 eV, and may move the onsets by as much.", "The remaining notes are on the crystal's structure and ground state.", "The crystal's relaxation moved far from the starting structure.", "The crystal lies 30 meV per atom above another structure of this formula, one from our own calculations in space group C2/c.", "In our tests on compounds of Rh, Ir, Pd, Pt or Au with oxygen or a halogen, so narrow a gap in r²SCAN+rVV10 was typically 45 to 65% narrower than HSE06's, which may itself be too wide."]}, "run_times": {"this_property": ["HSE06 single point with band energies (8 atoms, 84 k-points, bands at 9 k-points): 12 s on 16 vCPUs (AMD EPYC).", "r²SCAN+rVV10 single point with independent-particle optics (8 atoms, 180 k-points, 84 bands, k·p interpolation between the k-points): 71 s on 4 vCPUs (Intel Xeon).", "r²SCAN+rVV10 single point with independent-particle optics (8 atoms, 180 k-points, 1 k-point for the optics, 23 empty bands): 32 s on 4 vCPUs (Intel Xeon).", "Together these used 10 vCPU-minutes."]}}